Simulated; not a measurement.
{"series": "Core levels of the products of the adsorption of the hydrides of C, N, O and F on bare β-Si₃N₄(0001)", "what_changes": "the element", "about": "These values are gathered from the members' own records, and the series may have further members that aren't given here. A pair of members is compared in the methods that have both. The methods disagree on it if two put it in opposite orders, each by more than any stated margin, and it's otherwise too close to tell if one is within that margin. Signs are counted likewise. A percentage is null where the mean size is within the margin. Agreement between methods doesn't show that they're right.", "quantities": [{"quantity": "shift of the named atom's line from the free molecule's, in eV", "methods_and_checks": ["Plane-wave PAW DFT in VASP 6.6.1, as the difference of total energies with and without a core hole, corrected on a surface for the hole's periodic images. Each functional takes the same structure, which r²SCAN+rVV10 in our DFT code relaxed, mostly from a learned potential's proposal. Each element's binding energies are tied to one measured line, so the functionals' agreement on their size shows little, and it's their changes between members that test them. The runs have a frozen core, and on our test molecules r²SCAN's 2p shifts of Al, Si, P and S were on average 6 to 7% larger than all-electron PySCF's, by up to 0.6 eV, and some metals' were off by as large a share or more. A small shift whose initial- and final-state parts nearly cancel can be off by a larger one. A member with unlike atoms of an element gives the sort that its note names. Unless the quantity names an element, that atom can be of another element from one member to the next, as the one that binds comes first. Outside metals each face has its own zero, its vacuum level, so a change of binding energy between faces includes that of their potentials, and spectra wouldn't show it as it stands. Members can differ in their site and coverage, and their own records have the known errors."], "members": [{"member": "CH4", "note": "1s of C in CH3, bonded to 3 H, and to Si of the surface; counted from free CH4's C bonded to 4 H; its sort is unchecked against measurements", "r²SCAN": -1.76, "HSE06": -1.76, "PBEsol": -1.67}, {"member": "H2O", "note": "1s of O in OH, bonded to H, and to Si of the surface; counted from free H2O's O bonded to 2 H; its sort is unchecked against measurements", "r²SCAN": -2.86, "HSE06": -2.92, "PBEsol": -2.82}, {"member": "HF", "note": "1s of F, bonded to Si of the surface; counted from free HF's F bonded to H; its sort is unchecked against measurements", "r²SCAN": -2.69, "HSE06": -2.78, "PBEsol": -2.69}], "agreement": {"margin": 0.1, "all methods": {"on_each_member's_sign": {"agree": 3, "disagree": 0}, "on_each_pair's_order": {"agree": 3, "disagree": 0}}, "HSE06 against r²SCAN": {"on_each_member's_sign": {"agree": 3, "disagree": 0}, "on_each_pair's_order": {"agree": 3, "disagree": 0}, "mean_difference": -0.05, "mean_absolute_difference_as_percent_of_the_mean_size": 2.1, "mean_absolute_difference_in_changes_between_members_as_percent_of_their_mean_size": 8.2}, "PBEsol against r²SCAN": {"on_each_member's_sign": {"agree": 3, "disagree": 0}, "on_each_pair's_order": {"agree": 3, "disagree": 0}, "mean_difference": 0.0433, "mean_absolute_difference_as_percent_of_the_mean_size": 1.8, "mean_absolute_difference_in_changes_between_members_as_percent_of_their_mean_size": 8.2}}}, {"quantity": "shift from the substrate's own line, of a surface atom that the species has changed, in eV", "methods_and_checks": ["Plane-wave PAW DFT in VASP 6.6.1, as the difference of total energies with and without a core hole, corrected on a surface for the hole's periodic images. Each functional takes the same structure, which r²SCAN+rVV10 in our DFT code relaxed, mostly from a learned potential's proposal. Each element's binding energies are tied to one measured line, so the functionals' agreement on their size shows little, and it's their changes between members that test them. The runs have a frozen core, and on our test molecules r²SCAN's 2p shifts of Al, Si, P and S were on average 6 to 7% larger than all-electron PySCF's, by up to 0.6 eV, and some metals' were off by as large a share or more. A small shift whose initial- and final-state parts nearly cancel can be off by a larger one. A member with unlike atoms of an element gives the sort that its note names. Unless the quantity names an element, that atom can be of another element from one member to the next, as the one that binds comes first. Outside metals each face has its own zero, its vacuum level, so a change of binding energy between faces includes that of their potentials, and spectra wouldn't show it as it stands. Members can differ in their site and coverage, and their own records have the known errors."], "members": [{"member": "CH4", "note": "2p3/2 of surface Si bonded to 3 N, and to C of the species; its sort is unchecked against measurements", "r²SCAN": -0.89, "HSE06": -0.89, "PBEsol": -0.81}, {"member": "H2O", "note": "2p3/2 of surface Si bonded to 3 N, and to O of the species; its sort is unchecked against measurements", "r²SCAN": 0.41, "HSE06": 0.43, "PBEsol": 0.39}, {"member": "HF", "note": "2p3/2 of surface Si bonded to 3 N, and to F of the species; its sort is unchecked against measurements", "r²SCAN": 1.0, "HSE06": 1.03, "PBEsol": 0.94}], "agreement": {"margin": 0.1, "all methods": {"on_each_member's_sign": {"agree": 3, "disagree": 0}, "on_each_pair's_order": {"agree": 3, "disagree": 0}}, "HSE06 against r²SCAN": {"on_each_member's_sign": {"agree": 3, "disagree": 0}, "on_each_pair's_order": {"agree": 3, "disagree": 0}, "mean_difference": 0.0167, "mean_absolute_difference_as_percent_of_the_mean_size": 2.2, "mean_absolute_difference_in_changes_between_members_as_percent_of_their_mean_size": 1.6}, "PBEsol against r²SCAN": {"on_each_member's_sign": {"agree": 3, "disagree": 0}, "on_each_pair's_order": {"agree": 3, "disagree": 0}, "mean_difference": 0.0, "mean_absolute_difference_as_percent_of_the_mean_size": 7.0, "mean_absolute_difference_in_changes_between_members_as_percent_of_their_mean_size": 7.4}}}]}